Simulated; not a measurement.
{"material": "Pm-3m NbRh₃(100) on Fm-3m TbTe(100)", "family": "joints between two conductors", "design": {"substrate": "TbTe", "film": "NbRh3", "fit": 1}, "method": "One abrupt interface between two stoichiometric slabs in vacuum, at 0 K, with the film strained to the substrate. Indices are on the axes of each space group's standard setting. Each crystal was relaxed beforehand in r²SCAN+rVV10 in VASP. The learned potential PET-MAD ranked its faces and endings, and with D3 chose the arrangement, and but for magnetic metals and some other magnets set the film's thinning and inner displacements and each slab's far face, which DFT holds as they are. r²SCAN+rVV10 in our DFT code (PAW, 480 eV, dipole correction) relaxed up to 6 Å on each side of the interface, and the same atoms of each slab alone, for up to three pairs of endings. The values are those of the pair with the highest work of separation less the cost of its two cuts, which is the potential's less what the bare slabs gain in DFT.", "check_against_measurements": {"summary": "The works were compared with published values for 30 pairs. The 6 pairs of solid elements, whose values rest on estimated surface energies, were 0.27 J/m² off (root mean square), but the 24 of a metal on a carbide, nitride or boride, mostly measured as liquid drops and then raised by 28% (the median by which the solid metals' calculated surface energies exceed their liquids' measured surface tensions), were 1.3 J/m² too high on average, and their differences hardly beat predicting none (1.15 against 1.26 J/m²). The work functions of 41 faces, nearly all of elements, were 0.31 eV off, and 0.11 eV too low on average. Works between other compounds, and the distance, are unchecked. About a fifth of the library was added after this comparison: most of its magnets, ordered alloys and semimetals, every crystal of over 24 atoms, and those with Pr, Nd or a noble gas.", "properties": {"work of separation": {"bar": "missed, with an error in a change of 1.18 J/m², against a bar of 0.45 and 1.44 for predicting no change", "least_change_taken_as_resolved": "1.45 J/m²"}, "contact potential": {"bar": "missed, with an error in a change of 0.41 eV, against a bar of 0.30 and 0.82 for predicting no change", "least_change_taken_as_resolved": "0.45 eV"}}}, "known_limit": "Where our DFT code holds a lanthanide's 4f shell in the core, it uses pslibrary's PAW files with an added f projector. That projector was set by agreement with VASP, so a repeat in VASP isn't wholly independent.", "warnings": ["The 4f electrons of Tb are held in the core, as for a trivalent atom, by pslibrary's PAW files with an added f projector that was set by agreement with VASP.", "Nothing tests how far the two crystals would react in time, or whether this interface could be grown. Other faces, endings or oxygen contents can give very different values."], "substrate": {"formula": "TbTe", "space_group": "Fm-3m", "lattice_lengths_A": [6.145, 6.145, 6.145], "face": "(100)", "cells_in_the_ending": 1, "outer_planes_before_relaxing": "TbTe, TbTe at 3.1 Å", "on_the_relaxed_bare_face": "each element's outermost atom lies at a depth of 0.0 Å for Te and 0.7 Å for Tb", "bare_work_function_eV": 3.34}, "film": {"formula": "NbRh3", "space_group": "Pm-3m", "lattice_lengths_A": [3.86, 3.86, 3.86], "face": "(100)", "cells_in_the_ending": 1, "outer_planes_before_relaxing": "Rh₂, NbRh at 1.9 Å", "on_the_relaxed_bare_face": "each element's outermost atom lies at a depth of 0.0 Å for Rh and 1.7 Å for Nb", "note": "The lattice lengths are the unstrained crystal's, and the bare levels the strained film's.", "bare_work_function_eV": 4.68}, "fit": "5 cells of NbRh₃(100) on 4 of TbTe(100), with [02-1] along [011], in 75.5 Å² and 92 atoms; the film is strained by +0.7% and +0.7% in the plane and −0.6% along its normal", "values": {"work_of_separation_J_per_m2": 2.84, "shortest_distance_across_A": 2.53, "contact_potential_eV": 1.34}, "standard_errors": {}, "definitions": {"work_of_separation_J_per_m2": "The energy to part the interface into two relaxed slabs, with the film still strained.", "shortest_distance_across_A": "The shortest distance between an atom of the substrate and one of the film.", "contact_potential_eV": "The film's work function less the substrate's, on the bare faces that join."}, "search": ["the learned potential PET-MAD, with D3's dispersion, relaxed 32 placings of 2 pairs of endings, and has a work of separation of 2.75 J/m² for this one", "TbTe ends, before relaxing and in one cell of its face, in TbTe, TbTe at 3.1 Å", "NbRh₃ ends, before relaxing and in one cell of its face, in Rh₂, NbRh at 1.9 Å", "the potential has no spin, and was given Y in place of Tb"], "other_endings": ["in the same DFT with NbRh₃ ending in NbRh, Rh₂ at 1.9 Å, which ranks 0.51 J/m² behind: contact potential +1.55 eV and work of separation 2.32 J/m², with a bare work function of 4.90 eV for NbRh₃ and Rh–Te nearest across (its joined cell's furthest atom, of Tb, moved 0.49 Å)"], "bonding": "shortest distance across 2.53 Å (Rh–Tb, the film's atom first); contacts within 1.17 times their covalent radii and 0.7 Å of both atoms' shortest: Rh–Tb 13.2 per nm² at 2.53–3.02 Å, Rh–Te 10.6 per nm² at 2.66–2.84 Å", "structure": {"cell_A": [[8.691, 0.0, 0.0], [0.0, 8.691, 0.0], [0.0, 0.0, 34.56]], "symbols": "Tb Te Tb Te Tb Te Tb Te Tb Te Tb Te Tb Te Tb Te Tb Te Tb Te Tb Te Tb Te Tb Te Tb Te Tb Te Tb Te Nb Rh Rh Rh Nb Rh Rh Rh Nb Rh Rh Rh Nb Rh Rh Rh Nb Rh Rh Rh Nb Rh Rh Rh Nb Rh Rh Rh Nb Rh Rh Rh Nb Rh Rh Rh Nb Rh Rh Rh Nb Rh Rh Rh Nb Rh Rh Rh Nb Rh Rh Rh Nb Rh Rh Rh Nb Rh Rh Rh", "substrate_atoms": 32, "positions_from_the_learned_potential_A": [[2.19, 2.13, 7.19], [0.02, 8.65, 6.57], [0.02, 8.65, 9.68], [2.19, 2.13, 10.13], [2.22, 2.09, 13.18], [8.68, 8.69, 12.99], [0.21, 0.0, 16.29], [2.2, 2.33, 16.14], [2.19, 6.48, 7.19], [0.02, 4.3, 6.57], [0.02, 4.3, 9.68], [2.19, 6.48, 10.13], [2.15, 6.56, 13.21], [0.05, 4.3, 12.95], [8.4, 4.23, 16.16], [2.13, 6.23, 16.19], [6.53, 2.13, 7.19], [4.36, 8.65, 6.57], [4.36, 8.65, 9.68], [6.54, 2.13, 10.13], [6.5, 2.21, 13.19], [4.4, 8.64, 12.96], [4.07, 8.6, 16.17], [6.48, 1.9, 16.15], [6.53, 6.48, 7.19], [4.36, 4.3, 6.57], [4.36, 4.3, 9.68], [6.54, 6.48, 10.13], [6.58, 6.44, 13.2], [4.33, 4.35, 13.02], [4.56, 4.33, 16.35], [6.53, 6.68, 16.17], [4.68, 4.48, 27.93], [3.8, 1.87, 27.99], [5.54, 2.74, 26.14], [2.93, 3.61, 26.14], [4.67, 4.48, 24.16], [3.8, 1.87, 24.21], [5.54, 2.74, 22.32], [2.94, 3.61, 22.32], [4.68, 4.48, 20.27], [3.79, 1.9, 20.4], [5.52, 2.7, 18.53], [2.91, 3.61, 18.54], [6.41, 1.0, 27.93], [5.54, 7.08, 27.99], [7.28, 7.95, 26.14], [4.67, 0.13, 26.14], [6.41, 1.0, 24.16], [5.54, 7.08, 24.21], [7.27, 7.96, 22.31], [4.67, 0.13, 22.3], [6.48, 1.0, 20.37], [5.52, 7.03, 20.39], [7.27, 7.95, 18.53], [4.69, 0.14, 18.68], [1.2, 2.74, 27.93], [0.33, 0.13, 27.99], [2.06, 1.0, 26.14], [8.15, 1.87, 26.14], [1.2, 2.74, 24.16], [0.33, 0.13, 24.21], [2.06, 0.99, 22.31], [8.15, 1.87, 22.32], [1.16, 2.68, 20.36], [0.33, 0.13, 20.36], [2.07, 0.98, 18.48], [8.14, 1.88, 18.48], [2.94, 7.95, 27.93], [2.07, 5.34, 27.99], [3.8, 6.21, 26.14], [1.2, 7.08, 26.14], [2.93, 7.95, 24.16], [2.07, 5.34, 24.21], [3.81, 6.21, 22.33], [1.19, 7.08, 22.31], [2.9, 7.97, 20.33], [2.11, 5.35, 20.4], [3.81, 6.24, 18.46], [1.18, 7.08, 18.53], [8.15, 6.21, 27.93], [7.28, 3.61, 27.99], [0.33, 4.47, 26.14], [6.41, 5.34, 26.14], [8.15, 6.22, 24.16], [7.28, 3.6, 24.21], [0.33, 4.47, 22.3], [6.41, 5.34, 22.32], [8.14, 6.25, 20.35], [7.25, 3.62, 20.39], [0.35, 4.48, 18.68], [6.44, 5.3, 18.47]], "relaxed_positions_A": [[2.19, 2.13, 7.19], [0.02, 8.65, 6.57], [0.02, 8.65, 9.68], [2.19, 2.13, 10.13], [2.2, 2.15, 13.16], [8.73, 8.66, 13.0], [0.21, 0.03, 16.27], [2.24, 2.31, 16.14], [2.19, 6.48, 7.19], [0.02, 4.3, 6.57], [0.02, 4.3, 9.68], [2.19, 6.48, 10.13], [2.19, 6.47, 13.18], [0.01, 4.31, 12.94], [8.51, 4.25, 16.15], [2.17, 6.31, 16.18], [6.53, 2.13, 7.19], [4.36, 8.65, 6.57], [4.36, 8.65, 9.68], [6.54, 2.13, 10.13], [6.54, 2.12, 13.16], [4.36, 8.65, 12.95], [4.18, 8.62, 16.18], [6.52, 1.96, 16.13], [6.53, 6.48, 7.19], [4.36, 4.3, 6.57], [4.36, 4.3, 9.68], [6.54, 6.48, 10.13], [6.55, 6.49, 13.17], [4.38, 4.32, 13.03], [4.56, 4.36, 16.41], [6.59, 6.66, 16.15], [4.66, 4.46, 27.92], [3.78, 1.85, 27.99], [5.52, 2.72, 26.14], [2.92, 3.59, 26.14], [4.65, 4.46, 24.16], [3.78, 1.85, 24.2], [5.52, 2.72, 22.31], [2.92, 3.59, 22.31], [4.65, 4.46, 20.27], [3.78, 1.89, 20.38], [5.51, 2.68, 18.51], [2.88, 3.59, 18.53], [6.39, 0.98, 27.92], [5.52, 7.07, 27.99], [7.26, 7.94, 26.14], [4.65, 0.11, 26.14], [6.39, 0.99, 24.16], [5.52, 7.07, 24.2], [7.26, 7.94, 22.29], [4.66, 0.12, 22.29], [6.46, 1.0, 20.36], [5.5, 7.01, 20.37], [7.26, 7.94, 18.52], [4.69, 0.13, 18.65], [1.18, 2.72, 27.92], [0.31, 0.12, 27.99], [2.04, 0.98, 26.14], [8.13, 1.85, 26.14], [1.18, 2.72, 24.16], [0.31, 0.11, 24.2], [2.05, 0.97, 22.3], [8.14, 1.86, 22.3], [1.16, 2.66, 20.34], [0.31, 0.1, 20.35], [2.05, 0.97, 18.47], [8.13, 1.86, 18.47], [2.92, 7.94, 27.92], [2.05, 5.33, 27.99], [3.78, 6.2, 26.14], [1.18, 7.07, 26.14], [2.92, 7.94, 24.16], [2.05, 5.33, 24.2], [3.79, 6.2, 22.32], [1.17, 7.07, 22.3], [2.88, 7.95, 20.33], [2.1, 5.34, 20.38], [3.79, 6.24, 18.45], [1.16, 7.08, 18.51], [8.13, 6.2, 27.92], [7.26, 3.59, 27.99], [0.31, 4.46, 26.14], [6.39, 5.33, 26.14], [8.13, 6.2, 24.16], [7.26, 3.59, 24.2], [0.31, 4.46, 22.29], [6.39, 5.33, 22.32], [8.12, 6.23, 20.34], [7.22, 3.62, 20.36], [0.32, 4.46, 18.65], [6.44, 5.3, 18.45]], "largest_force_eV_per_A": 0.017}, "run_times": ["structure search with the learned potential PET-MAD and D3 (92 atoms): 141 s on 16 vCPUs (AMD EPYC).", "r²SCAN+rVV10 relaxation of a slab in our DFT code, 5 runs (32 to 92 atoms): 53 to 356 s each on 16 vCPUs (Intel Xeon).", "r²SCAN+rVV10 single point of a slab in our DFT code, 5 runs (32 to 92 atoms): 39 to 386 s each on 16 vCPUs (AMD EPYC, Intel Xeon)."]}